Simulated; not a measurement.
{"formula": "ZnIn2Se4", "space_group": "I-4", "property": "electronic permittivity and Born charges", "method": {"name": "HSE06 perturbation theory, with the ions held, on the structure from r²SCAN+rVV10", "program": "dft", "known_error": "In our tests of HSE06 on 19 crystals without moments, the electronic permittivity was typically 2% from the measured one, and at worst 35% too low."}, "notes": ["The indices and the reflectance, at normal incidence, hold well below the gap and above the vibrations, and the polarisability is by Clausius and Mossotti's relation. A single permittivity is a mean over directions, and the single index and the reflectance follow from the mean electronic permittivity. The principal indices are listed lowest first, and the birefringence is their spread.", "Tensors have x along a and y in the plane of a and b, and a Born tensor is that of the atom at its site's listed position, with a row for each direction of the field. An element's sites are numbered in the structure's order.", "The structure's stability wasn't tested in HSE06.", "The remaining notes are on the crystal's structure and ground state.", "The gap in r²SCAN+rVV10 is typically 20 to 30% too narrow, by our tests."], "caution": "Some of these results are doubtful; see the notes after them.", "values": {"electronic_permittivity": 6.56, "refractive_index": 2.56, "principal_refractive_indices": [2.559, 2.561, 2.561], "birefringence": 0.002, "reflectance_below_the_gap": 0.192, "electronic_polarisability_Å3_per_formula_unit": 29.1, "electronic_permittivity_tensor": [[6.56, 0, 0], [0, 6.56, 0], [0, 0, 6.55]], "born_charges_e": [{"site": "Zn", "mean": 2.08, "tensor": [[2.15, 0.44, 0], [-0.44, 2.15, 0], [0, 0, 1.94]]}, {"site": "In1", "mean": 2.8, "tensor": [[2.85, -0.59, 0], [0.59, 2.85, 0], [0, 0, 2.7]]}, {"site": "In2", "mean": 2.81, "tensor": [[2.6, 0.22, 0], [-0.22, 2.6, 0], [0, 0, 3.25]]}, {"site": "Se", "mean": -1.92, "tensor": [[-1.84, -0.46, 0.42], [-0.43, -1.97, -0.46], [0.34, -0.41, -1.97]]}]}, "measured": ["Measured on ZnIn2Se4 (I-4): electronic permittivity 6.84 (film, nanostructure, transmittance and reflectance)."], "structure": {"cell": {"a": 5.702, "c": 11.535}, "sites": [["Zn", "2a", 0, 0, 0], ["In", "2b", 0, 0, 0.5], ["In", "2c", 0, 0.5, 0.25], ["Se", "8g", 0.2153, 0.2635, 0.8685]], "relaxed_in": "r²SCAN+rVV10", "starting_structure": "a measured one from the Crystallography Open Database"}, "ground_state": {"method": "r²SCAN+rVV10", "program": "dft", "energy_above_hull_meV_per_atom": 0, "magnetic_order": "none"}, "notes_on_the_results": {"notes": ["Where the gap without exact exchange is narrow or closed, as it is here, HSE06's electronic permittivity can be far off."]}, "run_times": {"this_property": ["HSE06 single point (7 atoms, 4×4×4 k-mesh): 21 s on 16 vCPUs (AMD EPYC).", "HSE06 DFPT permittivity and Born charges with their ground state (7 atoms, 4×4×4 k-mesh, 4×4×4 k-mesh for the field's response in a reduced basis, 3×3×3 k-mesh for the exact exchange in that response): 12 min on 32 vCPUs (AMD EPYC).", "Together these used 6.4 vCPU-hours."]}}